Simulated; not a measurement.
{"formula": "Ti2I3Cl", "space_group": "Pmn2_1", "property": "altermagnetism and spin splitting", "method": {"name": "r²SCAN+U+rVV10 (U = 1.4 eV on Ti)", "program": "dft", "known_error": "Its classing of a given order agreed with a second analysis for all 137 antiferromagnets in our tests, so it is as sure as the calculated order and structure."}, "notes": ["These values belong to the calculated collinear order, which may well not be the real one, and another order would have others.", "The values leave out spin–orbit coupling.", "The remaining notes are on the crystal's structure and ground state.", "In our tests on five chlorides and bromides, the gap in r²SCAN with a U was up to 1.5 eV too narrow.", "r²SCAN+U+rVV10 can choose the wrong magnetic order, or give one to a crystal that really has none."], "caution": "The crystal's structure or ground state is in some doubt; see the notes after the results.", "structure": {"cell": {"a": 4.082, "b": 7.043, "c": 13.564}, "sites": [["Ti", "2a", 0, -0.079, 0], ["Ti", "2a", 0, 0.5972, 0.4979], ["I", "2a", 0, 0.2535, 0.3755], ["I", "2a", 0, 0.5803, 0.1233], ["I", "2a", 0, 0.9233, 0.6294], ["Cl", "2a", 0, 0.2433, 0.9081]], "relaxed_in": "r²SCAN+U+rVV10 (U = 1.4 eV on Ti)", "starting_structure": "a calculated one from the Open Quantum Materials Database"}, "values": {"is_altermagnet": false, "largest_spin_moment_within_a_sphere_μB": 1.59, "best_other_order_less_best_altermagnet_meV_per_magnetic_atom": -26}, "ground_state": {"method": "r²SCAN+U+rVV10", "program": "dft", "energy_above_hull_meV_per_atom": 27, "magnetic_order": "antiferromagnetic"}, "notes_on_the_results": {"notes": ["In the calculated order, spins are opposed in half of the Ti1–Ti2 pairs at 3.96 Å and in all of the Ti1–Ti1 pairs at 4.08 Å. An element's sites are numbered as they come in the structure. The real crystal's pattern can be another.", "It isn't an altermagnet, since a translation takes one spin's atoms to the other's, which makes the two spins' bands the same at every k-point. Of the orders that were searched, the best altermagnet lies 26 meV per Ti higher. That compares the best order of each sort on the structure and k-points of the search's rougher runs, and so leaves out what each gains by relaxing.", "The remaining notes are on the crystal's structure and ground state.", "The crystal's relaxation moved far from the starting structure.", "In its magnetic order, a distortion shifts atoms by up to 0.02 Å, which is averaged out in the structure that is given."]}}